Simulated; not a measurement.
{"formula": "PuRhAsH", "space_group": "P4/nmm", "property": "relaxed structure and formation energy", "method": {"name": "r²SCAN", "program": "dft", "known_error": "On compounds of Pa to Cm in our tests, with or without rVV10, it missed over 50 measured formation enthalpies by 0.07 to 0.08 eV per atom and 147 volumes by 2.2% on average."}, "notes": ["A learned potential took the relaxation's first steps, and DFT finished it. No distortion of lower symmetry was looked for, except any that an order of spins or orbitals brings, so the crystal may be unstable against one.", "The values with spin–orbit coupling rest on a further run, with no atom moved and the spins started along c. All the others leave it out. With Pa to Cm we haven't tested the coupling's effect on the formation energy against measurement, and it can differ much between functionals and between programs.", "The hull is built from a list of measured and predicted phases of these elements, in the same method. Most of those were relaxed by a learned potential and then loosely by DFT, which in a few left the potential's cell as it was.", "In our tests the cohesive energies of 22 transition metals missed by 0.4 eV per atom on average, and a compound carries its elements' errors in proportion.", "In our tests the cohesive energies of Th to Cm missed by up to 1 eV per atom.", "The density takes Pu's mass number as 244.", "The states at the Fermi level are averaged over about 0.1 eV.", "The formation energy leaves out zero-point energy, which matters with so much hydrogen.", "Our list of phases has no other structure of this formula, so none was compared.", "A partly filled 5f shell has several states in r²SCAN, and a calculation can end in one that is up to 0.1 eV per atom above the lowest, with another gap and another ranking of the magnetic orders. In our tests, r²SCAN's volumes for metals with moments on plutonium ran from 6% too small to 10% too large.", "The moments on plutonium are the spins alone, without the orbital moment, which opposes the spin and is usually as large or larger. The real moments on plutonium, and their order, may be quite different, and in many such metals they vanish. With five 5f electrons plutonium's real moment is about 1 μB at most, and with six it is zero, so a larger spin here doesn't mean a larger real moment.", "Plutonium has no stable isotope, so this crystal is radioactive.", "DFT can miss strong correlation in the 5f bands of plutonium, so the real states at the Fermi level may be quite different.", "r²SCAN can give a metal moments that are too large, or that the real one lacks, and can choose the wrong order."], "structure": {"origin_choice": 2, "cell": {"a": 4.018, "c": 7.506}, "sites": [["Pu", "2c", 0.25, 0.25, 0.3441], ["Rh", "2a", 0.75, 0.25, 0], ["As", "2c", 0.25, 0.25, 0.8042], ["H", "2b", 0.75, 0.25, 0.5]], "relaxed_in": "r²SCAN", "before_relaxation": {"source": "a calculated one from the Alexandria database", "space_group": "P4/nmm", "origin_choice": 2, "cell": {"a": 4.044, "c": 7.336}, "sites": [["Pu", "2c", 0.25, 0.25, 0.3482], ["Rh", "2a", 0.75, 0.25, 0], ["As", "2c", 0.25, 0.25, 0.795], ["H", "2b", 0.75, 0.25, 0.5]]}}, "values": {"formation_energy_eV_per_atom": -0.901, "energy_above_hull_meV_per_atom": 0, "cohesive_energy_eV_per_atom": 4.37, "band_gap_eV": 0.0, "states_at_fermi_level_per_eV_per_atom": 0.53, "unenhanced_sommerfeld_coefficient_mJ_per_K2_per_mol_of_atoms": 1.25, "density_g_per_cm3": 11.59, "volume_Å3_per_atom": 15.15, "magnetic_order": "antiferromagnetic", "kind_of_order_is_decided_in_this_method": true, "net_moment_μB_per_formula_unit": 0.0, "formation_energy_with_spin_orbit_eV_per_atom": -0.887, "band_gap_with_spin_orbit_eV": 0.0, "states_at_fermi_level_with_spin_orbit_per_eV_per_atom": 0.63, "dimensions_of_bonding": 3, "is_polar": false, "nearest_neighbours_Å": {"Pu–H": 2.32, "Rh–As": 2.49}, "neighbours": {"Pu": "4 H at 2.32 Å, 4 As at 3.05 Å and 4 Rh at 3.27 Å [1 more As at 3.45 Å]", "Rh": "4 As at 2.49 Å, 4 Rh at 2.84 Å and 4 Pu at 3.27 Å [RhAs₄ tetrahedron]", "As": "4 Rh at 2.49 Å and 4 Pu at 3.05 Å", "H": "4 Pu at 2.32 Å"}, "shortest_distances_of_other_pairs_Å": {"Pu–Pu": 3.68}, "lowest_mixture_of_other_formulas": [{"formula": "PuRh3As2", "space_group": "C2/m", "share_of_atoms": 0.5, "formation_energy_eV_per_atom": -0.847, "structure_is_from": "Alexandria"}, {"formula": "PuH3", "space_group": "P6_3/mmc", "share_of_atoms": 0.333, "formation_energy_eV_per_atom": -0.592, "structure_is_from": "the Materials Project"}, {"formula": "PuAs", "space_group": "Fm-3m", "share_of_atoms": 0.167, "formation_energy_eV_per_atom": -1.414, "structure_is_from": "the Materials Project"}], "energy_above_that_mixture_meV_per_atom": -44}, "notes_on_the_results": {"notes": ["Through its 4 As and 4 H, Pu shares faces with 4 Pu, edges with 4 Pu and 4 Rh, and corners with 4 Pu and 8 Rh. Through its 4 As, Rh shares edges with 4 Pu and 4 Rh, and corners with 8 Pu and 4 Rh (Rh–As–Rh 108°).", "The formation energy is relative to distorted δ-Pu (not its usual form, antiferromagnetic in r²SCAN, unlike the real metal), fcc Rh, black As (not its usual form) and H₂ molecules.", "The relaxed crystal is itself among the listed phases, one from Alexandria."]}, "run_times": {"relaxation_and_ground_state": ["The learned potential PET-OMat, first guess at the structure, which DFT may not use (8 atoms): 7 s on 4 vCPUs (AMD EPYC).", "r²SCAN single point, 7 runs (spin-polarised): from 24 s (8 atoms, 294 k-points, light settings) to 1.8 min (8 atoms, 720 k-points) on 4 vCPUs (Intel Xeon), summing to 6.2 min.", "r²SCAN single point, 8 runs (16 atoms, spin-polarised): from 16 s (144 k-points, light settings) to 69 s (147 k-points, light settings) on 16 vCPUs (Intel Xeon), summing to 4.4 min.", "r²SCAN relaxation, 5 runs (spin-polarised): from 2.0 min (8 atoms, 384 k-points, 9 steps) to 5.2 min (16 atoms, 432 k-points, 4 steps) on 16 vCPUs (Intel Xeon), summing to 18 min.", "r²SCAN single point with band energies (16 atoms, 432 k-points, bands at 169 k-points, spin-polarised): 1.8 min on 16 vCPUs (Intel Xeon).", "r²SCAN single point with density of states (16 atoms, 75 k-points, 600-point k-mesh for the density of states, spin-polarised): 51 s on 16 vCPUs (Intel Xeon).", "r²SCAN+SOC single point with density of states (16 atoms, 75 k-points, 600-point k-mesh for the density of states): 8.3 min on 16 vCPUs (Intel Xeon).", "Together these used 9.3 vCPU-hours."]}}